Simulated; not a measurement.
{"formula": "AgBr2Cl6", "space_group": "C2/c", "property": "orbital make-up of the electronic states", "method": {"name": "r²SCAN+rVV10, with Löwdin's projections of the states", "program": "our DFT code", "known_error": "In our tests on 61 crystals, our DFT code and VASP agreed within 0.05 eV on a centre and 1 point on a share nine times in ten, but another choice of orbitals often changes a share by 10 to 60% of itself, and typically moves a centre by 0.1 eV, or by 0.3 for an early metal's d and 0.7 for a metal's p."}, "notes": ["Our DFT code projects the states on free atoms' orbitals, made orthogonal by Löwdin's method, and our own script averages over energy, so counts and shares are approximate.", "A shell's centre is the mean energy of the middle 80% of its filled states, over all its element's atoms, and its marks are the means around their 10% and 90% points. Its count includes its share of the bonds, so a formally empty shell has one too.", "Energies are from the valence-band top, and states are counted down to −12 eV, or −17 for Br 4p and Cl 3p. A shell may have gaps between its marks, so its centre is a mean and needn't be a level. Weight in a distant band can pull a mark far out, and the centre too.", "The shares of the highest filled and the lowest empty state are means over any states that are degenerate with them. Those within 0.3 eV can differ, since a flatter band nearby can outweigh that state.", "The rest of the states lies in shells that aren't named, such as most elements' outer s, or in no orbital, as between the atoms. Most metals' empty p shells aren't projected on, so their neighbours' counts and shares take in part of that weight.", "These states are calculated without spin–orbit coupling, which would split Br 4p.", "The remaining notes are on the crystal's structure and ground state.", "Without a U, the gap in r²SCAN+rVV10 of a compound with moments on an open d shell can be several times too narrow.", "r²SCAN+rVV10 can choose the wrong magnetic order, or give one to a crystal that really has none."], "caution": "The crystal's structure or ground state is in some doubt; see the notes after the results.", "structure": {"cell": {"a": 9.6, "b": 11.534, "c": 10.062, "beta": 90.22}, "sites": [["Ag", "4e", 0, 0.2746, 0.25], ["Br", "8f", 0.2435, -0.0251, 0.7563], ["Cl", "8f", 0.0895, 0.1261, 0.404], ["Cl", "8f", 0.1055, 0.4253, 0.392], ["Cl", "8f", 0.2444, 0.1813, 0.9348]], "relaxed_in": "r²SCAN+rVV10", "starting_structure": "a calculated one from the Alexandria database"}, "values": {"filled_shells": {"Ag 4d": {"electrons_per_atom": 9.5, "centre_eV": -3.39, "lower_mark_eV": -4.8, "upper_mark_eV": -1.5}, "Br 4p": {"electrons_per_atom": 4.8, "centre_eV": -2.35, "lower_mark_eV": -5.8, "upper_mark_eV": -0.5}, "Cl 3p": {"electrons_per_atom": 5.2, "centre_eV": -2.66, "lower_mark_eV": -5.4, "upper_mark_eV": -0.8}}, "shares_within_0.3_eV_of_the_valence_band_top_percent": {"Cl 3p": 63, "Ag 4d": 23, "Br 4p": 13, "the rest": 2}, "shares_within_0.3_eV_of_the_conduction_band_bottom_percent": {"Cl 3p": 60, "Ag 4d": 32, "Br 4p": 6, "the rest": 2}, "shares_of_the_highest_filled_state_percent": {"Cl 3p": 59, "Ag 4d": 21, "Br 4p": 19, "the rest": 1}, "shares_of_the_lowest_empty_state_percent": {"Cl 3p": 61, "Ag 4d": 33, "Br 4p": 3, "the rest": 2}}, "ground_state": {"method": "r²SCAN+rVV10", "program": "our DFT code", "energy_above_hull_meV_per_atom": 43, "magnetic_order": "antiferromagnetic"}, "notes_on_the_results": {"notes": ["The remaining notes are on the crystal's structure and ground state.", "The crystal's relaxation moved far from the starting structure."]}, "run_times": {"this_property": ["Our DFT code, r²SCAN+rVV10 single point with density of states (36 atoms, 3×3×3 k-mesh, 180-point k-mesh for the density of states, spin-polarised): 99 s on 16 vCPUs (AMD EPYC)."]}}